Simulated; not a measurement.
{"material": "amorphous In₆₁Ga₂₉Sn₁₀ oxide", "family": "amorphous oxide semiconductors", "design": {"base": "In", "second": "Ga", "second_percent": 29, "third": "Sn", "third_percent": 10, "fourth": null, "fourth_percent": 0}, "nominal_atomic_percent": {"Ga": 11.37, "In": 23.92, "O": 60.78, "Sn": 3.92}, "method": "One cell of this glass, which learned potentials quenched from the melt and DFT then relaxed. One cell's values scatter about the glass's. Springs kept the hot anions from pairing. So fast a quench leaves more disorder than a real glass has, and the composition may really crystallise or unmix. VASP then calculated the cells in r²SCAN+rVV10 at one k-point, without spin. A cell counts as relaxed if no force is over 0.15 eV/Å. A learned potential proposes how the ions follow a strain or a field, and directions in which it slides are pinned. That can leave one cell's modulus a fifth too high. The moduli are Voigt's averages, an upper bound. Neighbours are counted within 1.32 times the cation's usual distance to its three nearest anions, and their means are over the cations. The mean bond length averages each kind of bond's median. The formation energy is from the elements' crystals and molecules, whose runs had their own cutoff and k-meshes, with no correction. The electrons' responses are plain r²SCAN's. The spectrum is of independent electrons on a finer mesh, with the empty bands raised by HSE06's shift. Tauc's line is fitted where α is 30,000 to 200,000 per cm, and no gap is given where it ends well below the cells' lowest transitions. The index is at 633 nm, from ε∞ in a finite field, with that spectrum's dispersion.", "check_against_measurements": {"summary": "Against measurements on dense films and bulk glasses of oxides and oxynitrides, this method's mean error, and its root-mean-square error in a change, were: density 1% low and 5% (45 cases); Young's modulus 18% low and 21% (29 cases); index 1% high and 3% (34 cases); dielectric constant κ 3% low and 37% (76 cases); Tauc gap 13% low and 23% (31 cases, and 1 with no value). Over amorphous materials of all sorts, they were 1% high and 2% for 50 bond lengths, and 1% high and 13% for 53 coordination numbers. No formation energy or thermal conductivity was compared.", "properties": {"density": {"bar": "met", "least_change_taken_as_resolved": "12%"}, "Young's modulus": {"bar": "missed, with an error in a change of 21% (23% among films), against a bar of 11% and 64% for predicting no change", "least_change_taken_as_resolved": "26%"}, "refractive index": {"bar": "missed, with an error in a change of 4.1% among films, against a bar of 3.5% and 19% for predicting no change", "least_change_taken_as_resolved": "7%"}, "dielectric constant κ": {"bar": "missed, with an error in a change of 37% (45% among films), against a bar of 15% and 90% for predicting no change", "least_change_taken_as_resolved": "57%"}, "mean bond length": {"bar": "missed, with an error in a change of 2.7% among films, against a bar of 2% and 22% for predicting no change", "least_change_taken_as_resolved": "4%"}, "mean coordination number": {"bar": "missed, with an error in a change of 13% (15% among films), against a bar of 10% and 69% for predicting no change", "least_change_taken_as_resolved": "17%"}}}, "atoms_in_the_cell": {"Ga": 12, "In": 24, "O": 62, "Sn": 4}, "density_g_per_cm3": 6.382, "youngs_modulus_gpa": 104.215, "mean_coordination": 5.3, "mean_bond_length_angstrom": 2.076, "formation_energy_ev_per_atom": -1.853, "bulk_modulus_gpa": 99.437, "shear_modulus_gpa": 39.317, "failures": [], "structure_from_the_learned_potential": {"cubic_cell_side_angstrom": 10.981, "positions_angstrom": {"Ga": [[8.272, 9.676, 5.147], [4.782, 5.932, 7.633], [2.348, 7.105, 1.925], [5.306, 4.092, 4.97], [7.052, 0.884, 4.125], [3.495, 1.895, 1.339], [9.565, 0.415, 7.169], [0.128, 5.293, 6.214], [9.871, 7.279, 4.284], [3.977, 4.963, 10.701], [0.128, 2.406, 5.419], [9.922, 3.325, 8.498]], "In": [[7.42, 8.157, 8.495], [8.131, 2.117, 1.595], [5.276, 6.103, 2.566], [10.495, 7.79, 10.61], [0.486, 1.951, 2.262], [10.9, 8.573, 7.442], [3.101, 7.424, 5.399], [7.808, 5.435, 0.166], [4.461, 9.606, 2.792], [6.381, 7.215, 5.441], [8.71, 4.147, 3.894], [9.938, 10.021, 2.143], [2.043, 0.106, 7.588], [6.218, 3.073, 9.728], [1.729, 2.703, 9.986], [7.586, 4.483, 6.881], [5.942, 10.819, 10.861], [6.324, 10.978, 7.433], [9.719, 0.184, 10.101], [10.673, 5.251, 1.497], [3.557, 0.974, 4.677], [2.472, 4.223, 3.715], [2.112, 10.255, 0.372], [3.941, 8.598, 8.839]], "O": [[1.05, 3.981, 5.252], [0.041, 10.717, 8.258], [8.204, 10.518, 3.413], [9.773, 5.772, 10.652], [7.172, 7.294, 10.323], [3.834, 3.051, 10.967], [5.355, 0.293, 3.795], [6.951, 5.156, 4.744], [8.766, 4.08, 1.615], [3.757, 6.118, 1.162], [4.667, 4.188, 8.43], [8.301, 0.337, 8.49], [8.157, 7.936, 4.487], [0.093, 4.738, 8.058], [10.065, 5.694, 3.454], [0.065, 9.823, 0.153], [2.44, 2.11, 8.145], [9.979, 10.065, 5.879], [7.14, 6.534, 1.929], [8.119, 3.784, 8.815], [1.754, 1.352, 0.582], [4.569, 4.319, 3.283], [6.684, 6.327, 7.489], [10.124, 2.413, 3.865], [10.122, 2.155, 6.971], [2.36, 6.43, 3.675], [9.379, 4.452, 5.917], [1.674, 9.161, 6.397], [3.718, 2.972, 5.449], [5.7, 9.114, 1.225], [9.402, 8.434, 8.861], [1.066, 7.721, 9.074], [3.776, 6.501, 9.19], [10.921, 8.643, 3.67], [4.962, 7.749, 3.936], [10.63, 2.299, 9.818], [4.432, 7.866, 6.982], [7.058, 9.043, 6.581], [9.793, 1.036, 1.19], [1.352, 0.913, 5.562], [4.584, 5.652, 5.805], [2.82, 10.173, 9.368], [4.171, 0.474, 6.692], [2.789, 2.083, 3.028], [2.842, 8.831, 1.651], [5.486, 1.474, 8.703], [7.277, 2.542, 3.44], [5.89, 4.744, 10.861], [7.638, 0.476, 5.834], [6.665, 1.749, 0.272], [5.81, 9.592, 9.079], [0.666, 10.979, 2.915], [1.162, 3.906, 2.007], [4.139, 0.208, 1.019], [2.984, 9.895, 4.289], [2.098, 4.734, 10.156], [1.933, 6.119, 6.728], [0.879, 6.856, 0.961], [7.993, 10.159, 0.187], [6.124, 3.066, 6.349], [9.358, 8.113, 1.491], [10.438, 7.027, 6.05]], "Sn": [[1.693, 5.918, 8.672], [0.977, 10.04, 4.652], [7.467, 8.341, 1.023], [4.286, 2.489, 7.353]]}}, "structure_relaxed_by_dft": {"cubic_cell_side_angstrom": 10.96, "positions_angstrom": {"Ga": [[8.255, 9.655, 5.117], [4.765, 5.927, 7.617], [2.341, 7.093, 1.942], [5.298, 4.072, 4.95], [7.042, 0.912, 4.144], [3.513, 1.891, 1.338], [9.485, 0.429, 7.134], [0.123, 5.308, 6.191], [9.846, 7.272, 4.233], [3.958, 4.984, 10.681], [0.098, 2.42, 5.417], [9.887, 3.345, 8.513]], "In": [[7.403, 8.144, 8.481], [8.121, 2.092, 1.616], [5.316, 6.06, 2.537], [10.489, 7.78, 10.583], [0.49, 1.954, 2.258], [10.874, 8.572, 7.424], [3.091, 7.438, 5.379], [7.828, 5.382, 0.084], [4.469, 9.577, 2.798], [6.368, 7.198, 5.422], [8.682, 4.169, 3.867], [9.931, 10.002, 2.118], [2.009, 0.129, 7.581], [6.126, 3.052, 9.777], [1.718, 2.704, 9.973], [7.569, 4.463, 6.888], [5.953, 10.758, 10.846], [6.282, 10.941, 7.423], [9.708, 0.187, 10.071], [10.663, 5.225, 1.464], [3.54, 0.965, 4.673], [2.475, 4.22, 3.713], [2.11, 10.243, 0.393], [3.881, 8.588, 8.818]], "O": [[1.053, 3.98, 5.246], [0.01, 10.714, 8.235], [8.199, 10.535, 3.397], [9.795, 5.748, 10.576], [7.185, 7.265, 10.3], [3.858, 3.047, 10.927], [5.353, 0.276, 3.831], [6.932, 5.159, 4.723], [8.771, 4.051, 1.577], [3.755, 6.114, 1.181], [4.646, 4.18, 8.411], [8.249, 0.302, 8.489], [8.119, 7.924, 4.419], [0.088, 4.746, 8.043], [10.07, 5.673, 3.43], [0.073, 9.805, 0.147], [2.429, 2.129, 8.128], [9.963, 10.05, 5.848], [7.184, 6.458, 1.909], [8.076, 3.807, 8.86], [1.769, 1.358, 0.582], [4.564, 4.29, 3.254], [6.675, 6.314, 7.474], [10.082, 2.408, 3.847], [10.065, 2.172, 6.974], [2.328, 6.415, 3.692], [9.353, 4.452, 5.896], [1.672, 9.158, 6.398], [3.706, 2.966, 5.444], [5.72, 9.068, 1.248], [9.39, 8.397, 8.837], [1.101, 7.74, 9.056], [3.77, 6.491, 9.195], [10.92, 8.633, 3.644], [4.95, 7.716, 3.91], [10.603, 2.292, 9.813], [4.411, 7.854, 6.976], [7.046, 9.018, 6.553], [9.783, 1.029, 1.18], [1.334, 0.925, 5.552], [4.57, 5.64, 5.782], [2.805, 10.192, 9.359], [4.153, 0.461, 6.687], [2.787, 2.076, 3.029], [2.847, 8.818, 1.657], [5.46, 1.46, 8.701], [7.239, 2.573, 3.445], [5.87, 4.758, 10.872], [7.647, 0.492, 5.854], [6.649, 1.714, 0.301], [5.774, 9.551, 9.063], [0.69, 0.002, 2.895], [1.183, 3.899, 1.992], [4.159, 0.193, 1.038], [2.977, 9.85, 4.294], [2.078, 4.729, 10.152], [1.925, 6.129, 6.716], [0.888, 6.84, 0.945], [8.005, 10.099, 0.178], [6.125, 3.039, 6.335], [9.372, 8.071, 1.51], [10.39, 7.037, 6.023]], "Sn": [[1.68, 5.916, 8.664], [0.969, 10.031, 4.644], [7.48, 8.279, 1.04], [4.278, 2.481, 7.34]]}}, "run_times": ["melt and quench on the learned potential PET-MAD-S 1.6 (with VASP's single points, to correct its pressure), 5 runs (97 to 102 atoms): 3,408 to 5,989 s each on 16 vCPUs (AMD EPYC).", "r²SCAN+rVV10 relaxation in VASP, 6 runs (97 to 102 atoms): 797 to 6,471 s each on 16 vCPUs (AMD EPYC).", "r²SCAN response to a field in VASP, 4 runs (97 to 102 atoms): 2,596 to 5,338 s each on 16 vCPUs (AMD EPYC).", "r²SCAN+rVV10 force constants in VASP, 4 runs (97 to 102 atoms): 1,624 to 4,120 s each on 16 vCPUs (AMD EPYC).", "r²SCAN+rVV10 elastic constants in VASP, 6 runs (97 to 102 atoms): 2,493 to 4,449 s each on 16 vCPUs (AMD EPYC).", "HSE06 levels in VASP, 4 runs (97 to 102 atoms): 273 to 440 s each on 16 vCPUs (AMD EPYC).", "r²SCAN optical spectrum in VASP, 4 runs (97 to 102 atoms): 2,002 to 2,958 s each on 16 vCPUs (AMD EPYC).", "melt and quench on the learned potential PET-MAD-S 1.6 (102 atoms): 11,871 s on 4 vCPUs (AMD EPYC)."]}